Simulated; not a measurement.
{"material": "amorphous Al₂Hf₂O₇ on GaN", "family": "amorphous insulators on GaN and silicon carbide", "design": {"channel": "GaN", "host": "Hf", "guest": "Al", "share": 0.5, "nitrogen": 0}, "what": "band alignment of amorphous Al₂Hf₂O₇ on GaN(0001)", "method": "The line-up is the mean of 10 stacks in r²SCAN, and the insulator's edges are the median of 6 vibrating cells in dielectric-dependent PBE0. All were quenched with the learned potential PET-MAD. The channel's edges are HSE06's, with spin–orbit coupling. The code is our DFT code, but for the channel's lattice and spin–orbit shift and the permittivity, which are VASP's. The interfaces are abrupt, with no interlayer. A stack has a gap if r²SCAN gives it over 0.3 eV at its one k-point. The others are averaged in, and the barriers are unsound if they are the majority. The optical permittivity is from r²SCAN in VASP.", "check_against_measurements": {"summary": "Barriers for holes were compared with 18 photoemission values from three groups, mostly of simple oxides on GaN. A change of insulator within one group's values was 0.63 eV off, against 1.03 eV for predicting no change, but among the metal oxides alone it was hardly better than predicting no change. Barriers for electrons failed the same check (1.6 eV off, no better than no change), and oxynitrides, the interface's own dipole and the other properties are unchecked.", "properties": {"barrier for holes": {"bar": "missed, with an error in a change of 0.63 eV, where 0.5 was allowed and predicting no change gives 1.03", "least_change_taken_as_resolved": "0.65 eV"}}, "failed": {"barrier for electrons": "an error in a change of 1.63 eV, against a bar of 0.50 and 1.60 for predicting no change"}}, "known_limit": "Against 12 measured cases on GaN and SiC, ten of this method's conduction edges were within about 0.8 eV, as often high as low. MgO's was about 3 eV too low, and that of an oxide of Al and Ti 1.5 eV too high. So a change in the barrier for electrons between insulators was no better than predicting none.", "caveats": ["By our own rule, a cell is partly crystallised if its cations' strongest Bragg peak is over half a perfect crystal's. Glassy ones have 0.15 to 0.4 of it, and some lie between.", "The hybrid's gaps of these glasses can miss those of real films by about 2 eV either way. Silica's is 9.9 eV against a measured 8.9 (Afanas'ev and Stesmans, 2000), and MgO's barriers on GaN are 2.3 eV for holes and 0.1 for electrons, against a measured 1.2 and 2.8 (Supardan and colleagues, 2019)."], "against_photoemission": "This very pair wasn't compared. In the check's Al₂O₃ on GaN, the insulator's conduction edge over the channel's valence edge is 0.13 eV above the median of 3 series of measurements (whose values span 0.8 eV), and the barrier for holes is within 0.1 eV of the median of 2 series of measurements (whose values span 0.8 eV). In the check's Al₀.₆₄Ti₀.₃₆O₁.₆₈ on GaN, the insulator's conduction edge over the channel's valence edge is 1.55 eV above one group's measured value, and the barrier for holes is 0.66 eV above one group's measured value. In the check's HfO₂ on GaN, the barrier for holes is 0.31 eV above the median of 2 series of measurements (whose values span 1.3 eV). This design may miss by another amount.", "percent_of_stacks_with_a_gap": 100.0, "channel_gap_ev": 3.154, "values": {"electron_barrier_ev": 2.356, "hole_barrier_ev": 1.132, "insulator_gap_ev": 6.642, "density_g_cm3": 6.537, "optical_permittivity": 3.517}, "standard_errors_of_sampling": {"electron_barrier_ev": 0.068, "hole_barrier_ev": 0.075, "insulator_gap_ev": 0.091, "density_g_cm3": 0.043, "optical_permittivity": 0.029}, "partly_crystallised_but_counted_with_the_rest": {"stacks": "0 of 10", "cells_of_the_glass": "0 of 6"}, "definitions": "The barrier for holes is the channel's valence edge less the insulator's, and that for electrons is the insulator's conduction edge less the channel's. By our own rule, the glass's valence edge passes over one filled level for every 20 anions, which in oxides usually puts it 0.2 to 0.7 eV under the highest, and with nitrogen can put it further. Its conduction edge passes over up to as many empty levels that are spread over fewer than ten atoms.", "run_times": ["r²SCAN and HSE06 on the channel's crystal in our DFT code (4 atoms): 11 s on 16 vCPUs (Intel Xeon).", "melt, quench and vibrations of the glass with PET-MAD, 6 runs (110 atoms): 1,183 to 3,055 s each on 4 vCPUs (AMD EPYC, Intel Xeon).", "r²SCAN relaxation of the glass in our DFT code, 6 runs (110 atoms): 103 to 421 s each on 16 vCPUs (AMD EPYC, Intel Xeon).", "levels of the glass in our DFT code, once with HSE06 and twice with dielectric-dependent PBE0, 6 runs (110 atoms): 289 to 497 s each on 16 vCPUs (AMD EPYC).", "melt and quench of the insulator on the channel with PET-MAD, 10 runs (287 atoms): 749 to 2,307 s each on 16 vCPUs (AMD EPYC, Intel Xeon).", "r²SCAN relaxation of the stack in our DFT code, 10 runs (377 atoms): 410 to 819 s each on 16 vCPUs (AMD EPYC, Intel Xeon)."]}